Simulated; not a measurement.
{"material": "amorphous Ga₂O₃ on SiGe", "family": "amorphous insulators on silicon, germanium and other cubic channels", "design": {"channel": "SiGe", "host": "Ga", "guest": null, "share": 0.3, "nitrogen": 0}, "what": "one periodic stack of amorphous Ga₂O₃ and SiGe(001), with two interfaces", "formula": "Ga58Ge44O103Si44", "method": "A stack is periodic, with two abrupt interfaces on SiGe(001), and has no native oxide, interlayer, hydrogen or fixed charge. The insulator has just enough extra anions to take the electrons of the faces' cut bonds. The channel is an unstrained, ordered cell of eight atoms, and not a random alloy. The insulator was melted and quenched between the faces by the learned potential PET-MAD, with every mass set to 25 u, under restraints that keep the channel whole, its back bonds free of anions, the anions apart and the film unpolarised. Then r²SCAN relaxed it for up to about eight steps at one k-point, with the channel's inner planes held, and lined up the two sides by the potentials at their atoms. The insulator's edges are medians over 6 cells of the glass alone, which PET-MAD quenched and r²SCAN relaxed. They are from PBE0 with 1/ε∞ of exact exchange, in one snapshot of PET-MAD's zero-point and 300 K vibrations. The channel's edges are HSE06's at r²SCAN's lattice, with the valence edge raised as spin–orbit coupling raises r²SCAN's. The code is our DFT code, but for the channel's lattice and spin–orbit shift and the glass's ε∞, which are VASP's.", "check_against_measurements": {"summary": "This method failed its check, against internal photoemission from one group on 12 channels and photoemission from seven groups on silicon. Between channels, a change in the insulator's conduction edge over the channel's valence edge was 0.68 eV off (root mean square), where 0.5 was allowed and predicting no change gives 0.70. A change of insulator was 0.69 eV off for electrons, against 0.64, and 0.87 for holes, against 0.92. Without silica, both were about twice as far off as predicting no change. Against internal photoemission, the conduction edges of insulators other than silica lay 0.5 eV too low on silicon, on average, and 0.5 eV too high on germanium. Barriers for holes were 0.7 eV too high on average, and Al₂O₃'s and HfO₂'s on silicon 0.9 to 2.3 eV too high. Nine of the alloy channels weren't compared, SiGe among them. The channel's gap, which the barrier for electrons subtracts, is unchecked, as are the density, the permittivity and the bonds.", "properties": {}}, "caveats": ["The potential feels no long-range field, and it sets where the ions near the interface end up, and so the interface's dipole. Melting eight pairs again in r²SCAN moved their mean barriers by up to 0.7 eV, and the standard errors leave that out.", "A stack has a gap if r²SCAN gives it over 0.3 eV at its one k-point. The others are averaged in, and the mean is unsound if they are the majority.", "By our own rule, a cell is partly crystallised if its cations' strongest Bragg peak is over half a perfect crystal's. Glassy ones have 0.15 to 0.4 of it, and some lie between.", "The hybrid's gaps of these glasses can miss those of real films by about 2 eV either way. Silica's is 9.9 eV against a measured 8.9 (Afanas'ev and Stesmans, 2000)."], "this_stack": {"electron_barrier_ev": null, "hole_barrier_ev": null, "r2scan_gap_at_one_k_point_ev": 0.079}, "mean_of_all_stacks": {"electron_barrier_ev": null, "hole_barrier_ev": null, "percent_with_a_gap": 20.0}, "partly_crystallised": false, "strongest_bragg_peak_of_the_cations": 0.183, "mean_atom_of_the_channel_faces": {"bonds_to_insulator_anions": 2.062, "bonds_to_insulator_cations": 0.062, "bonds_along_the_face": 0.0, "share_with_under_four_bonds": 0.0}, "largest_force_left_ev_angstrom": 0.029, "quench_ps": 13.8, "structure_from_learned_potential": {"lattice_angstrom": [[11.106, 0.0, 0.0], [0.0, 11.106, 0.0], [0.0, 0.0, 34.184]], "sites_fractional": [["Si", 0.9793, 0.9845, 0.3954], ["Ge", 0.2681, 0.2857, 0.4083], ["Si", 0.9858, 0.4667, 0.4068], ["Ge", 0.2781, 0.7747, 0.4104], ["Si", 0.4942, 0.9816, 0.4022], ["Ge", 0.7624, 0.2597, 0.41], ["Si", 0.4819, 0.4867, 0.4074], ["Ge", 0.7738, 0.7834, 0.4062], ["Si", 0.1228, 0.3758, 0.3636], ["Ge", 0.3812, 0.1306, 0.3683], ["Si", 0.1248, 0.8671, 0.3655], ["Ge", 0.3788, 0.6264, 0.3668], ["Si", 0.6182, 0.3737, 0.3688], ["Ge", 0.8658, 0.126, 0.3618], ["Si", 0.623, 0.871, 0.3618], ["Ge", 0.8857, 0.6238, 0.3701], ["Si", 0.0021, 0.2477, 0.3244], ["Ge", 0.2477, 0.0034, 0.327], ["Si", 0.0039, 0.7447, 0.3256], ["Ge", 0.2477, 0.505, 0.3253], ["Si", 0.5041, 0.2508, 0.3259], ["Ge", 0.742, 0.9998, 0.3226], ["Si", 0.5014, 0.7447, 0.3241], ["Ge", 0.7466, 0.5023, 0.3282], ["Si", 0.1223, 0.125, 0.2843], ["Ge", 0.3778, 0.375, 0.2843], ["Si", 0.1223, 0.625, 0.2843], ["Ge", 0.3778, 0.875, 0.2843], ["Si", 0.6223, 0.125, 0.2843], ["Ge", 0.8778, 0.375, 0.2843], ["Si", 0.6223, 0.625, 0.2843], ["Ge", 0.8778, 0.875, 0.2843], ["Si", 0.0027, 0.0, 0.2437], ["Ge", 0.2472, 0.25, 0.2437], ["Si", 0.0027, 0.5, 0.2437], ["Ge", 0.2472, 0.75, 0.2437], ["Si", 0.5027, 0.0, 0.2437], ["Ge", 0.7472, 0.25, 0.2437], ["Si", 0.5027, 0.5, 0.2437], ["Ge", 0.7472, 0.75, 0.2437], ["Si", 0.1223, 0.375, 0.2031], ["Ge", 0.3778, 0.125, 0.2031], ["Si", 0.1223, 0.875, 0.2031], ["Ge", 0.3778, 0.625, 0.2031], ["Si", 0.6223, 0.375, 0.2031], ["Ge", 0.8778, 0.125, 0.2031], ["Si", 0.6223, 0.875, 0.2031], ["Ge", 0.8778, 0.625, 0.2031], ["Si", 0.0027, 0.25, 0.1624], ["Ge", 0.2472, 0.0, 0.1624], ["Si", 0.0027, 0.75, 0.1624], ["Ge", 0.2472, 0.5, 0.1624], ["Si", 0.5027, 0.25, 0.1624], ["Ge", 0.7472, 0.0, 0.1624], ["Si", 0.5027, 0.75, 0.1624], ["Ge", 0.7472, 0.5, 0.1624], ["Si", 0.1223, 0.125, 0.1218], ["Ge", 0.3778, 0.375, 0.1218], ["Si", 0.1223, 0.625, 0.1218], ["Ge", 0.3778, 0.875, 0.1218], ["Si", 0.6223, 0.125, 0.1218], ["Ge", 0.8778, 0.375, 0.1218], ["Si", 0.6223, 0.625, 0.1218], ["Ge", 0.8778, 0.875, 0.1218], ["Si", 0.0078, 0.9974, 0.0798], ["Ge", 0.2504, 0.2474, 0.0799], ["Si", 0.004, 0.4982, 0.0819], ["Ge", 0.255, 0.744, 0.0817], ["Si", 0.5087, 0.9959, 0.0819], ["Ge", 0.7489, 0.2482, 0.0794], ["Si", 0.5099, 0.4948, 0.078], ["Ge", 0.7513, 0.7448, 0.08], ["Si", 0.1191, 0.3721, 0.0413], ["Ge", 0.3919, 0.127, 0.0411], ["Si", 0.1351, 0.8698, 0.0411], ["Ge", 0.3857, 0.6243, 0.0391], ["Si", 0.6327, 0.3707, 0.0338], ["Ge", 0.8822, 0.1221, 0.0392], ["Si", 0.6133, 0.858, 0.0415], ["Ge", 0.8865, 0.6206, 0.0394], ["Si", 0.9899, 0.2632, 0.9991], ["Ge", 0.2898, 0.9761, 0.0017], ["Si", 0.0291, 0.7316, 0.0016], ["Ge", 0.2285, 0.517, 0.0023], ["Si", 0.5298, 0.2174, 0.9959], ["Ge", 0.7306, 0.0007, 0.0031], ["Si", 0.4862, 0.7462, 0.9895], ["Ge", 0.7894, 0.4803, 0.9918], ["O", 0.7537, 0.4548, 0.6965], ["O", 0.2945, 0.864, 0.5418], ["O", 0.4513, 0.6328, 0.5145], ["O", 0.2892, 0.4194, 0.6614], ["Ga", 0.7033, 0.3294, 0.6593], ["Ga", 0.0304, 0.4109, 0.8731], ["Ga", 0.5291, 0.3219, 0.9121], ["O", 0.3251, 0.9761, 0.6131], ["Ga", 0.9026, 0.1088, 0.7924], ["Ga", 0.0772, 0.3642, 0.4827], ["O", 0.7445, 0.9226, 0.6891], ["Ga", 0.7035, 0.7696, 0.7062], ["O", 0.4649, 0.2588, 0.9565], ["O", 0.6661, 0.2203, 0.9041], ["O", 0.0165, 0.3873, 0.6772], ["Ga", 0.4819, 0.0512, 0.6253], ["O", 0.9046, 0.4795, 0.8447], ["O", 0.6769, 0.4231, 0.6159], ["Ga", 0.0757, 0.8673, 0.7935], ["O", 0.5816, 0.0286, 0.4364], ["O", 0.9608, 0.8027, 0.9681], ["O", 0.0606, 0.087, 0.4156], ["Ga", 0.2793, 0.2175, 0.8627], ["Ga", 0.6549, 0.0465, 0.9167], ["O", 0.0953, 0.8773, 0.5771], ["Ga", 0.7446, 0.8813, 0.6346], ["O", 0.9, 0.5634, 0.6207], ["Ga", 0.2989, 0.5676, 0.6319], ["O", 0.5322, 0.4861, 0.9231], ["O", 0.1204, 0.9322, 0.737], ["Ga", 0.4691, 0.9434, 0.7175], ["O", 0.1965, 0.2602, 0.4563], ["O", 0.7807, 0.0348, 0.8766], ["O", 0.0679, 0.1888, 0.9675], ["O", 0.6155, 0.7019, 0.9731], ["Ga", 0.8969, 0.6538, 0.7717], ["O", 0.6027, 0.6504, 0.5884], ["O", 0.074, 0.0687, 0.6315], ["O", 0.8254, 0.9955, 0.6039], ["O", 0.6645, 0.8943, 0.8243], ["Ga", 0.1623, 0.9651, 0.5353], ["O", 0.1528, 0.1221, 0.5571], ["Ga", 0.9855, 0.9406, 0.6126], ["O", 0.194, 0.9587, 0.8173], ["Ga", 0.7302, 0.5724, 0.6201], ["O", 0.3614, 0.1945, 0.618], ["O", 0.5151, 0.8371, 0.4887], ["O", 0.3585, 0.7034, 0.5971], ["O", 0.497, 0.5463, 0.7347], ["O", 0.1893, 0.1057, 0.8858], ["O", 0.9398, 0.0985, 0.6955], ["O", 0.7055, 0.7737, 0.4551], ["Ga", 0.0579, 0.1423, 0.9174], ["O", 0.4783, 0.0085, 0.767], ["O", 0.067, 0.5757, 0.8862], ["Ga", 0.1726, 0.5977, 0.765], ["O", 0.2805, 0.462, 0.9573], ["O", 0.1808, 0.3548, 0.8555], ["Ga", 0.7635, 0.1503, 0.5954], ["Ga", 0.3706, 0.8815, 0.929], ["O", 0.2736, 0.7279, 0.4594], ["O", 0.2623, 0.9908, 0.9514], ["O", 0.0546, 0.294, 0.6081], ["O", 0.5285, 0.3313, 0.6687], ["O", 0.6234, 0.109, 0.9806], ["O", 0.8508, 0.7136, 0.8187], ["Ga", 0.4758, 0.2538, 0.8065], ["Ga", 0.8999, 0.8872, 0.9286], ["O", 0.5505, 0.7957, 0.7241], ["O", 0.3855, 0.8942, 0.4159], ["Ga", 0.82, 0.8775, 0.8428], ["O", 0.4117, 0.4109, 0.8049], ["O", 0.4148, 0.3111, 0.8726], ["O", 0.3282, 0.5802, 0.8796], ["O", 0.4312, 0.6369, 0.6617], ["Ga", 0.249, 0.8327, 0.5999], ["Ga", 0.1471, 0.9367, 0.8724], ["O", 0.6903, 0.7092, 0.6544], ["O", 0.4003, 0.7124, 0.9485], ["O", 0.7566, 0.6597, 0.7412], ["Ga", 0.1996, 0.6805, 0.8659], ["O", 0.8472, 0.2411, 0.8213], ["Ga", 0.6493, 0.9357, 0.475], ["Ga", 0.3811, 0.5555, 0.9295], ["Ga", 0.6278, 0.0285, 0.7947], ["Ga", 0.3077, 0.4624, 0.8427], ["O", 0.051, 0.4861, 0.4485], ["O", 0.8751, 0.3758, 0.4117], ["O", 0.4205, 0.8514, 0.8306], ["O", 0.4537, 0.2719, 0.7485], ["O", 0.8947, 0.3585, 0.9809], ["O", 0.1501, 0.7963, 0.6507], ["O", 0.521, 0.9457, 0.9046], ["Ga", 0.081, 0.0939, 0.7264], ["O", 0.9306, 0.4877, 0.7622], ["O", 0.7672, 0.0497, 0.7637], ["O", 0.1323, 0.5755, 0.6229], ["Ga", 0.421, 0.6904, 0.7127], ["Ga", 0.9148, 0.4905, 0.7061], ["Ga", 0.0121, 0.6861, 0.6469], ["O", 0.7421, 0.2332, 0.4598], ["O", 0.2256, 0.4448, 0.742], ["Ga", 0.3925, 0.4274, 0.7515], ["Ga", 0.9413, 0.6594, 0.8615], ["O", 0.9066, 0.811, 0.6339], ["O", 0.9896, 0.2044, 0.4902], ["O", 0.96, 0.2612, 0.8924], ["Ga", 0.2216, 0.1109, 0.6083], ["O", 0.3464, 0.1494, 0.8183], ["O", 0.8573, 0.7872, 0.8881], ["Ga", 0.6633, 0.5114, 0.7403], ["O", 0.6864, 0.4253, 0.7838], ["Ga", 0.9923, 0.2044, 0.6546], ["O", 0.4323, 0.8886, 0.9863], ["Ga", 0.8363, 0.4018, 0.8023], ["Ga", 0.0228, 0.4497, 0.6202], ["Ga", 0.4138, 0.3439, 0.6308], ["O", 0.0751, 0.7835, 0.8474], ["O", 0.1254, 0.6332, 0.9855], ["O", 0.6042, 0.1457, 0.6058], ["O", 0.5725, 0.895, 0.6249], ["O", 0.5576, 0.5632, 0.4394], ["Ga", 0.8066, 0.2013, 0.8727], ["O", 0.8818, 0.9, 0.4191], ["Ga", 0.1946, 0.8256, 0.7024], ["Ga", 0.1781, 0.3609, 0.6966], ["O", 0.6053, 0.1689, 0.82], ["Ga", 0.5207, 0.7374, 0.6287], ["O", 0.7744, 0.5298, 0.9429], ["O", 0.0336, 0.1696, 0.77], ["O", 0.3781, 0.396, 0.424], ["Ga", 0.0262, 0.2431, 0.5546], ["O", 0.1445, 0.9724, 0.4841], ["O", 0.3532, 0.8583, 0.6937], ["O", 0.6122, 0.6969, 0.8817], ["Ga", 0.3587, 0.9842, 0.8095], ["O", 0.9835, 0.6357, 0.6973], ["O", 0.2195, 0.5851, 0.8156], ["O", 0.2563, 0.8258, 0.8924], ["O", 0.0509, 0.717, 0.7687], ["O", 0.7687, 0.9678, 0.9512], ["Ga", 0.8235, 0.1553, 0.4988], ["O", 0.9388, 0.9553, 0.8122], ["O", 0.1582, 0.1984, 0.6916], ["O", 0.015, 0.9842, 0.9054], ["Ga", 0.5502, 0.8308, 0.8613], ["Ga", 0.4635, 0.5907, 0.5656], ["O", 0.4871, 0.0674, 0.6826], ["O", 0.6936, 0.2074, 0.7025], ["Ga", 0.5278, 0.211, 0.7054], ["O", 0.7589, 0.0066, 0.5047], ["O", 0.2606, 0.6875, 0.7299], ["Ga", 0.7846, 0.0734, 0.71], ["Ga", 0.567, 0.6842, 0.4739], ["O", 0.8576, 0.1988, 0.5522], ["O", 0.8327, 0.2373, 0.6373], ["Ga", 0.1082, 0.115, 0.4647], ["Ga", 0.3577, 0.782, 0.5016], ["O", 0.3924, 0.4702, 0.5949], ["Ga", 0.6446, 0.6184, 0.9266], ["O", 0.0763, 0.3861, 0.534]]}, "structure_after_r2scan": {"lattice_angstrom": [[11.106, 0.0, 0.0], [0.0, 11.106, 0.0], [0.0, 0.0, 34.184]], "sites_fractional": [["Si", 0.9726, 0.985, 0.3965], ["Ge", 0.2647, 0.2896, 0.4078], ["Si", 0.984, 0.4702, 0.407], ["Ge", 0.2743, 0.7771, 0.4103], ["Si", 0.4895, 0.983, 0.4028], ["Ge", 0.764, 0.2636, 0.4095], ["Si", 0.4788, 0.4874, 0.4078], ["Ge", 0.7673, 0.7861, 0.4061], ["Si", 0.1193, 0.3781, 0.3637], ["Ge", 0.3776, 0.1327, 0.3692], ["Si", 0.1213, 0.8695, 0.3665], ["Ge", 0.3766, 0.6283, 0.3672], ["Si", 0.6179, 0.375, 0.3696], ["Ge", 0.8636, 0.1274, 0.3615], ["Si", 0.6192, 0.8743, 0.362], ["Ge", 0.8813, 0.6262, 0.3712], ["Si", 0.0013, 0.2477, 0.3243], ["Ge", 0.2469, 0.0028, 0.3272], ["Si", 0.003, 0.7453, 0.326], ["Ge", 0.2475, 0.5042, 0.3251], ["Si", 0.5033, 0.2514, 0.3263], ["Ge", 0.7412, 0.9991, 0.3223], ["Si", 0.5008, 0.7452, 0.3242], ["Ge", 0.7463, 0.5019, 0.3282], ["Si", 0.1223, 0.125, 0.2843], ["Ge", 0.3778, 0.375, 0.2843], ["Si", 0.1223, 0.625, 0.2843], ["Ge", 0.3778, 0.875, 0.2843], ["Si", 0.6223, 0.125, 0.2843], ["Ge", 0.8778, 0.375, 0.2843], ["Si", 0.6223, 0.625, 0.2843], ["Ge", 0.8778, 0.875, 0.2843], ["Si", 0.0027, 0.0, 0.2437], ["Ge", 0.2472, 0.25, 0.2437], ["Si", 0.0027, 0.5, 0.2437], ["Ge", 0.2472, 0.75, 0.2437], ["Si", 0.5027, 0.0, 0.2437], ["Ge", 0.7472, 0.25, 0.2437], ["Si", 0.5027, 0.5, 0.2437], ["Ge", 0.7472, 0.75, 0.2437], ["Si", 0.1223, 0.375, 0.2031], ["Ge", 0.3778, 0.125, 0.2031], ["Si", 0.1223, 0.875, 0.2031], ["Ge", 0.3778, 0.625, 0.2031], ["Si", 0.6223, 0.375, 0.2031], ["Ge", 0.8778, 0.125, 0.2031], ["Si", 0.6223, 0.875, 0.2031], ["Ge", 0.8778, 0.625, 0.2031], ["Si", 0.0027, 0.25, 0.1624], ["Ge", 0.2472, 0.0, 0.1624], ["Si", 0.0027, 0.75, 0.1624], ["Ge", 0.2472, 0.5, 0.1624], ["Si", 0.5027, 0.25, 0.1624], ["Ge", 0.7472, 0.0, 0.1624], ["Si", 0.5027, 0.75, 0.1624], ["Ge", 0.7472, 0.5, 0.1624], ["Si", 0.1223, 0.125, 0.1218], ["Ge", 0.3778, 0.375, 0.1218], ["Si", 0.1223, 0.625, 0.1218], ["Ge", 0.3778, 0.875, 0.1218], ["Si", 0.6223, 0.125, 0.1218], ["Ge", 0.8778, 0.375, 0.1218], ["Si", 0.6223, 0.625, 0.1218], ["Ge", 0.8778, 0.875, 0.1218], ["Si", 0.0043, 0.9998, 0.0805], ["Ge", 0.2471, 0.2508, 0.0809], ["Si", 0.9999, 0.501, 0.082], ["Ge", 0.2525, 0.7463, 0.082], ["Si", 0.5045, 0.9993, 0.0822], ["Ge", 0.7468, 0.2498, 0.0798], ["Si", 0.5063, 0.4972, 0.0783], ["Ge", 0.7487, 0.7477, 0.0808], ["Si", 0.1148, 0.3731, 0.0419], ["Ge", 0.3844, 0.1295, 0.0415], ["Si", 0.1294, 0.8723, 0.042], ["Ge", 0.3809, 0.6254, 0.039], ["Si", 0.6281, 0.3726, 0.0342], ["Ge", 0.8787, 0.1231, 0.0391], ["Si", 0.6087, 0.8597, 0.0423], ["Ge", 0.8804, 0.6242, 0.0394], ["Si", 0.9833, 0.2681, 0.0004], ["Ge", 0.2792, 0.9806, 0.0032], ["Si", 0.0254, 0.734, 0.0029], ["Ge", 0.2224, 0.5177, 0.0039], ["Si", 0.5225, 0.2207, 0.9975], ["Ge", 0.723, 0.0035, 0.005], ["Si", 0.4827, 0.7549, 0.9929], ["Ge", 0.7816, 0.4827, 0.9929], ["O", 0.739, 0.4589, 0.6978], ["O", 0.2847, 0.8649, 0.5436], ["O", 0.4397, 0.6365, 0.5155], ["O", 0.2736, 0.4246, 0.6623], ["Ga", 0.6865, 0.3358, 0.6602], ["Ga", 0.014, 0.4152, 0.8741], ["Ga", 0.513, 0.3287, 0.9142], ["O", 0.3098, 0.9808, 0.6148], ["Ga", 0.8874, 0.1135, 0.794], ["Ga", 0.0779, 0.3741, 0.4821], ["O", 0.7347, 0.9297, 0.6902], ["Ga", 0.6902, 0.7775, 0.7074], ["O", 0.4542, 0.2608, 0.9583], ["O", 0.6491, 0.2259, 0.905], ["O", 0.0022, 0.3859, 0.6778], ["Ga", 0.4665, 0.0549, 0.6257], ["O", 0.8874, 0.4827, 0.8458], ["O", 0.6638, 0.4304, 0.6171], ["Ga", 0.0595, 0.8718, 0.7957], ["O", 0.575, 0.0294, 0.4377], ["O", 0.9577, 0.8023, 0.9682], ["O", 0.0446, 0.0899, 0.4189], ["Ga", 0.2627, 0.2244, 0.8639], ["Ga", 0.641, 0.0522, 0.9206], ["O", 0.084, 0.886, 0.5784], ["Ga", 0.7317, 0.8864, 0.6357], ["O", 0.8863, 0.5696, 0.6212], ["Ga", 0.2854, 0.5733, 0.6332], ["O", 0.5211, 0.4925, 0.9239], ["O", 0.1011, 0.9383, 0.7381], ["Ga", 0.454, 0.951, 0.7185], ["O", 0.1903, 0.2654, 0.4569], ["O", 0.7649, 0.0402, 0.8786], ["O", 0.0597, 0.1963, 0.9674], ["O", 0.6085, 0.7077, 0.9736], ["Ga", 0.8815, 0.6574, 0.7733], ["O", 0.5874, 0.6545, 0.5904], ["O", 0.0579, 0.0764, 0.6341], ["O", 0.8117, 0.0017, 0.6053], ["O", 0.6504, 0.9008, 0.826], ["Ga", 0.1568, 0.9713, 0.5364], ["O", 0.1395, 0.1263, 0.5595], ["Ga", 0.9722, 0.9474, 0.6131], ["O", 0.18, 0.9619, 0.8187], ["Ga", 0.7164, 0.5796, 0.6211], ["O", 0.3454, 0.1993, 0.6195], ["O", 0.5088, 0.839, 0.4914], ["O", 0.3452, 0.7075, 0.5988], ["O", 0.482, 0.5544, 0.7366], ["O", 0.1745, 0.1102, 0.8864], ["O", 0.9256, 0.1169, 0.6977], ["O", 0.6957, 0.7755, 0.4551], ["Ga", 0.0436, 0.1462, 0.9183], ["O", 0.4627, 0.0139, 0.7682], ["O", 0.0512, 0.5798, 0.8867], ["Ga", 0.1594, 0.6046, 0.7672], ["O", 0.2731, 0.4652, 0.9581], ["O", 0.1641, 0.3609, 0.856], ["Ga", 0.7455, 0.1537, 0.594], ["Ga", 0.3583, 0.8828, 0.9317], ["O", 0.2667, 0.7314, 0.46], ["O", 0.2494, 0.9936, 0.9527], ["O", 0.0315, 0.2997, 0.6072], ["O", 0.5129, 0.3369, 0.6688], ["O", 0.6156, 0.1115, 0.981], ["O", 0.8361, 0.7186, 0.82], ["Ga", 0.4597, 0.2576, 0.8049], ["Ga", 0.8894, 0.8886, 0.931], ["O", 0.5367, 0.8037, 0.7245], ["O", 0.3839, 0.8937, 0.418], ["Ga", 0.8047, 0.8851, 0.8455], ["O", 0.396, 0.4142, 0.806], ["O", 0.3925, 0.3231, 0.876], ["O", 0.3144, 0.5861, 0.8818], ["O", 0.4165, 0.6436, 0.6636], ["Ga", 0.2372, 0.837, 0.6001], ["Ga", 0.1342, 0.9404, 0.8746], ["O", 0.678, 0.7159, 0.6557], ["O", 0.3938, 0.7193, 0.9502], ["O", 0.7421, 0.6661, 0.7422], ["Ga", 0.1858, 0.6846, 0.8675], ["O", 0.8295, 0.2447, 0.8226], ["Ga", 0.6428, 0.9354, 0.4752], ["Ga", 0.3712, 0.5643, 0.9316], ["Ga", 0.6129, 0.0332, 0.7959], ["Ga", 0.2973, 0.4657, 0.846], ["O", 0.0526, 0.496, 0.4484], ["O", 0.8811, 0.373, 0.4172], ["O", 0.4074, 0.8615, 0.8334], ["O", 0.4354, 0.2793, 0.7481], ["O", 0.8876, 0.3624, 0.9819], ["O", 0.137, 0.7997, 0.6523], ["O", 0.5089, 0.9503, 0.9071], ["Ga", 0.0689, 0.1028, 0.728], ["O", 0.9133, 0.4911, 0.7632], ["O", 0.7524, 0.0551, 0.7647], ["O", 0.1185, 0.5796, 0.6237], ["Ga", 0.4058, 0.6984, 0.7143], ["Ga", 0.9011, 0.4916, 0.7073], ["Ga", 0.999, 0.6912, 0.648], ["O", 0.7367, 0.2314, 0.4591], ["O", 0.2102, 0.4532, 0.7429], ["Ga", 0.3761, 0.4359, 0.753], ["Ga", 0.9259, 0.6655, 0.863], ["O", 0.8952, 0.8177, 0.6353], ["O", 0.9841, 0.2028, 0.4941], ["O", 0.9446, 0.2654, 0.8933], ["Ga", 0.206, 0.116, 0.6102], ["O", 0.3318, 0.1562, 0.8197], ["O", 0.8441, 0.7924, 0.8896], ["Ga", 0.6482, 0.5185, 0.7414], ["O", 0.6707, 0.43, 0.7843], ["Ga", 0.9682, 0.2122, 0.6535], ["O", 0.4197, 0.8939, 0.9884], ["Ga", 0.8194, 0.4049, 0.8037], ["Ga", 0.0086, 0.4557, 0.6197], ["Ga", 0.3968, 0.3493, 0.6313], ["O", 0.0608, 0.7881, 0.8487], ["O", 0.1215, 0.6355, 0.987], ["O", 0.5865, 0.1479, 0.6047], ["O", 0.5584, 0.8999, 0.6266], ["O", 0.5505, 0.5609, 0.4418], ["Ga", 0.7899, 0.2061, 0.8745], ["O", 0.875, 0.901, 0.4204], ["Ga", 0.1782, 0.8324, 0.7041], ["Ga", 0.165, 0.3637, 0.6981], ["O", 0.5882, 0.175, 0.82], ["Ga", 0.5057, 0.7426, 0.6298], ["O", 0.7648, 0.5328, 0.9438], ["O", 0.0186, 0.1742, 0.7721], ["O", 0.3737, 0.3979, 0.4246], ["Ga", 0.0123, 0.2465, 0.5523], ["O", 0.1523, 0.9821, 0.4854], ["O", 0.3368, 0.8657, 0.6959], ["O", 0.6019, 0.7035, 0.8831], ["Ga", 0.3432, 0.9908, 0.8113], ["O", 0.9704, 0.6359, 0.6978], ["O", 0.2097, 0.5905, 0.8173], ["O", 0.2415, 0.8283, 0.8944], ["O", 0.0354, 0.7215, 0.7702], ["O", 0.759, 0.9691, 0.9529], ["Ga", 0.8147, 0.155, 0.4983], ["O", 0.923, 0.9606, 0.814], ["O", 0.1611, 0.2014, 0.6969], ["O", 0.0005, 0.988, 0.9066], ["Ga", 0.5376, 0.8379, 0.864], ["Ga", 0.4497, 0.5951, 0.5661], ["O", 0.4727, 0.0726, 0.6829], ["O", 0.6761, 0.2132, 0.7037], ["Ga", 0.5104, 0.217, 0.7055], ["O", 0.749, 0.0078, 0.5064], ["O", 0.2462, 0.6957, 0.7321], ["Ga", 0.7708, 0.0816, 0.7113], ["Ga", 0.5569, 0.6873, 0.4737], ["O", 0.841, 0.2047, 0.5522], ["O", 0.8094, 0.2384, 0.6375], ["Ga", 0.1034, 0.121, 0.4657], ["Ga", 0.3494, 0.7883, 0.5016], ["O", 0.3785, 0.4762, 0.5962], ["Ga", 0.6351, 0.6231, 0.928], ["O", 0.069, 0.3907, 0.5337]]}, "definitions": "The barrier for holes is the channel's valence edge less the insulator's, and that for electrons is the insulator's conduction edge less the channel's. By our own rule, the glass's valence edge passes over one filled level for every 20 anions, which in oxides usually puts it 0.2 to 0.7 eV under the highest, and with nitrogen can put it further. Its conduction edge passes over up to as many empty levels that are spread over fewer than ten atoms.", "notes_on_the_results": {"why_null": "Most of this design's stacks have no gap, so charge can cross their interfaces and pin the line-up. The mean barriers are left null, as are those of each stack with no gap."}, "run_times": ["r²SCAN and HSE06 on the channel's crystal in our DFT code (8 atoms): 40 s on 16 vCPUs (AMD EPYC).", "melt, quench and vibrations of the glass with PET-MAD, 6 runs (125 atoms): 2,142 to 2,286 s each on 4 vCPUs (AMD EPYC).", "r²SCAN relaxation of the glass in our DFT code, 6 runs (125 atoms): 135 to 645 s each on 16 vCPUs (AMD EPYC, Intel Xeon).", "levels of the glass in our DFT code, once with HSE06 and twice with dielectric-dependent PBE0, 6 runs (125 atoms): 434 to 827 s each on 16 vCPUs (AMD EPYC).", "melt and quench of the insulator on the channel with PET-MAD, 10 runs (249 atoms): 562 to 6,340 s each on 16 vCPUs (AMD EPYC, Intel Xeon).", "r²SCAN relaxation of the stack in our DFT code, 10 runs (249 atoms): 176 to 608 s each on 16 vCPUs (AMD EPYC, Intel Xeon)."]}